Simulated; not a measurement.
{"material": "Ca₀.₅Pb₀.₅Hf₀.₂₅Ti₀.₇₅O₃/KTaO₃ on SrTiO₃(001)", "family": "junctions of perovskite oxides", "design": {"substrate": "SrTiO3", "face": "001", "first": "Ca0.5Pb0.5Hf0.25Ti0.75O3", "second": "KTaO3"}, "junction": "Ca₀.₅Pb₀.₅Hf₀.₂₅Ti₀.₇₅O₃/KTaO₃ on SrTiO₃(001)", "structure": "perovskite", "substrate": "SrTiO₃", "face": "(001)", "method": {"program": "dft", "version": "0.2.0 for most permittivities and relaxations of superlattices", "settings": "PAW at 520 eV. Each layer is relaxed in r²SCAN as a strained bulk crystal. Its band edges are those of a dielectric-dependent hybrid, which is PBE0 with its share of exact exchange set once to the inverse of the layer's electronic permittivity in r²SCAN. r²SCAN adds the shifts from a finer k-mesh and from spin–orbit coupling. The potentials at the atoms of an r²SCAN superlattice line up the two layers, whose middles are held while the interfaces relax, and the barriers are the mean of its two interfaces'."}, "check_against_measurements": {"summary": "The barrier for holes was compared with five measured junctions (Schafranek et al., 2011; Treske et al., 2015; Baniecki et al., 2017; Kim et al., 2019; Hoffmann et al., 2026), which are too few for a verdict. Two of the five are photoemission values that their authors think 0.3 and 0.4 eV too small, and two more junctions were left out since laboratories disagree. Its mean error was 0.58 eV in a value, more than the measured values' mean size of 0.34 eV, and 0.43 eV in a change between two junctions, which beats predicting no change (0.73 eV) only through one of the five. Two barriers calculated as 1.1 eV were measured as 0.16 and 0.30 eV, and one calculated as −0.54 eV as 0.15 eV. HSE06, which hadn't been chosen beforehand, did better on the same five, with 0.37 eV in a value and 0.16 eV in a change. The barrier for electrons did worse than predicting no change, with a mean error of 1.2 eV on six junctions, whose values were derived from valence offsets and gaps, or from tunnelling fits that their authors call underestimates (Kim et al., 2017 and 2019; Cho et al., 2021). Alloys and the gaps are unchecked.", "properties": {"barrier for holes": {"bar": "missed, with too few cases, an error in a change of 0.43 eV, against a bar of 0.35 and 0.73 for predicting no change, and an error in a value of 0.58 eV, against a bar of 0.17", "least_change_taken_as_resolved": "0.75 eV"}}, "failed": {"barrier for electrons": "an error in a change of 0.83 eV, against a bar of 0.13 and 0.27 for predicting no change"}}, "warnings": "An alloy is one small ordered cell, the interfaces are undoped, and the atoms don't vibrate. Whether a layer could be grown, or would relax its strain, separate or take another structure, is untested. Each bulk layer keeps a centre of inversion, so a ferroelectric is calculated unpolarised. The superlattice's free planes can polarise. In five junctions with a titanate, barring their moves in the plane changed the r²SCAN line-up by up to 0.05 eV. Relaxed in the DFT code's r²SCAN, eleven alloys' lattice constants lay from 0.1% below to 0.8% above the interpolated ones, so an alloy's strains can be out by that much. Two B cations in equal amounts are in rock-salt order, whose gap may be far from a random alloy's. The layers share an AO plane at one interface and a BO₂ plane at the other, and the barriers are the mean of the two. Those planes leave no charge even where the cations' valences differ, so any electron gas is left out.", "definitions": "The barrier for electrons is the second layer's conduction edge less the first's, and that for holes is the first's valence edge less the second's. Of the four methods, the last is the result, and the only one that the check against measurements speaks of. The substrate only sets the lattice in the plane. Strain is positive under tension, against a lattice that in an alloy is interpolated linearly between calculated ones.", "barriers_from_the_first_layer_into_the_second_eV": {"r²SCAN": {"electrons": 0.036, "holes": 1.132}, "HSE06": {"electrons": -0.131, "holes": 1.453}, "dielectric-dependent hybrid": {"electrons": 0.039, "holes": 1.576}, "that hybrid with spin–orbit coupling": {"electrons": -0.092, "holes": 1.585}}, "calculated_alignment": "between straddling and staggered, as one barrier is under 0.1 eV", "layers": [{"material": "Ca₀.₅Pb₀.₅Hf₀.₂₅Ti₀.₇₅O₃", "is_an_ordered_model_of_an_alloy": true, "strains_along_the_cell_vectors_in_the_plane_percent": [-0.36, -0.36], "principal_strains_in_the_plane_percent": [-0.36, -0.36], "strain_along_the_growth_percent": 0.62, "mean_bonds_A": {"Hf–O": 2.063, "Ti–O": 1.97}, "mean_B_O_B_angles_degrees": {"in the plane": 159.4, "across the plane": 159.8}, "electronic_permittivity_r2scan": 6.1, "share_of_exact_exchange": 0.164, "orbitals_of_the_edges_r2scan": {"valence": {"O 2p": 0.722, "Pb 6s": 0.274}, "conduction": {"O 2p": 0.011, "Ti 3d": 0.985}}, "gap_eV": {"r²SCAN": 1.513, "HSE06": 2.319, "dielectric-dependent hybrid": 2.385, "that hybrid with spin–orbit coupling": 2.361}, "structure_before_relaxing_A": {"symbols": ["O", "O", "O", "O", "O", "O", "O", "O", "O", "O", "O", "O", "Hf", "Ti", "Ti", "Ti", "Ca", "Pb", "Ca", "Pb"], "cell": [[5.524, 0.0, 0.0], [0.0, 5.524, 0.0], [0.0, 0.0, 7.857019]], "positions": [[1.2429, 1.5191, -0.196435], [4.0049, 1.2429, 0.196435], [1.5191, 4.2811, -0.196435], [4.2811, 4.0049, 0.196435], [0.276186, 0.0, 1.964255], [2.485814, 2.762, 1.964255], [1.2429, 1.5191, 4.124945], [4.0049, 1.2429, 3.732074], [1.5191, 4.2811, 4.124945], [4.2811, 4.0049, 3.732074], [-0.276186, 0.0, 5.892764], [3.038186, 2.762, 5.892764], [0.0, 0.0, 0.0], [2.762, 2.762, 0.0], [0.0, 0.0, 3.928509], [2.762, 2.762, 3.928509], [2.762, 0.0, 1.964255], [0.0, 2.762, 1.964255], [2.762, 0.0, 5.892764], [0.0, 2.762, 5.892764]]}, "structure_after_relaxing_A": {"symbols": ["O", "O", "O", "O", "O", "O", "O", "O", "O", "O", "O", "O", "Hf", "Ti", "Ti", "Ti", "Ca", "Pb", "Ca", "Pb"], "cell": [[5.524, 0.0, 0.0], [0.0, 5.524, 0.0], [0.011988, -0.018334, 7.888365]], "positions": [[1.206317, 1.63626, 7.71611], [3.82527, 1.143807, 0.310941], [1.710718, 4.36186, 7.577424], [4.329671, 3.869406, 0.172256], [0.376962, -0.082068, 2.03482], [2.495234, 2.932133, 1.989435], [1.312845, 1.446691, 4.113856], [4.005655, 1.232104, 3.653905], [1.530332, 4.273562, 4.23446], [4.223142, 4.058975, 3.774509], [5.159026, 0.063734, 5.853545], [3.040754, 2.573534, 5.898931], [-0.0, 0.0, -0.0], [2.762, 2.762, -0.0], [0.005994, -0.009167, 3.944183], [2.767994, 2.752833, 3.944183], [2.763408, -0.151544, 2.054957], [-0.025118, 2.693826, 2.020188], [2.772579, 0.133211, 5.833409], [0.037106, 2.81184, 5.868177]]}}, {"material": "KTaO₃", "is_an_ordered_model_of_an_alloy": false, "strains_along_the_cell_vectors_in_the_plane_percent": [-2.11, -2.11], "principal_strains_in_the_plane_percent": [-2.11, -2.11], "strain_along_the_growth_percent": 0.8, "mean_bonds_A": {"Ta–O": 1.972}, "mean_B_O_B_angles_degrees": {"in the plane": 179.8, "across the plane": 180.0}, "electronic_permittivity_r2scan": 4.86, "share_of_exact_exchange": 0.206, "orbitals_of_the_edges_r2scan": {"valence": {"O 2p": 0.999}, "conduction": {"Ta 5d": 1.0}}, "gap_eV": {"r²SCAN": 2.68, "HSE06": 3.64, "dielectric-dependent hybrid": 3.999, "that hybrid with spin–orbit coupling": 3.854}, "structure_before_relaxing_A": {"symbols": ["O", "O", "O", "O", "O", "O", "O", "O", "O", "O", "O", "O", "Ta", "Ta", "Ta", "Ta", "K", "K", "K", "K"], "cell": [[5.524, 0.0, 0.0], [0.0, 5.524, 0.0], [0.0, 0.0, 8.082705]], "positions": [[1.2429, 1.5191, -0.202078], [4.0049, 1.2429, 0.202078], [1.5191, 4.2811, -0.202078], [4.2811, 4.0049, 0.202078], [0.276186, 0.0, 2.020676], [2.485814, 2.762, 2.020676], [1.2429, 1.5191, 4.24343], [4.0049, 1.2429, 3.839274], [1.5191, 4.2811, 4.24343], [4.2811, 4.0049, 3.839274], [-0.276186, 0.0, 6.062029], [3.038186, 2.762, 6.062029], [0.0, 0.0, 0.0], [2.762, 2.762, 0.0], [0.0, 0.0, 4.041352], [2.762, 2.762, 4.041352], [2.762, 0.0, 2.020676], [0.0, 2.762, 2.020676], [2.762, 0.0, 6.062029], [0.0, 2.762, 6.062029]]}, "structure_after_relaxing_A": {"symbols": ["O", "O", "O", "O", "O", "O", "O", "O", "O", "O", "O", "O", "Ta", "Ta", "Ta", "Ta", "K", "K", "K", "K"], "cell": [[5.524, 0.0, 0.0], [0.0, 5.524, 0.0], [0.0, 0.0, 8.043456]], "positions": [[1.378832, 1.383162, 8.042561], [4.140832, 1.378838, 0.000896], [1.383168, 4.145162, 8.042561], [4.145168, 4.140838, 0.000896], [0.00083, 0.000186, 2.010864], [2.76117, 2.762186, 2.010864], [1.378832, 1.383162, 4.022624], [4.140832, 1.378838, 4.020832], [1.383168, 4.145162, 4.022624], [4.145168, 4.140838, 4.020832], [5.52317, -0.000186, 6.032592], [2.76283, 2.761814, 6.032592], [0.0, 0.0, -0.0], [2.762, 2.762, -0.0], [0.0, 0.0, 4.021728], [2.762, 2.762, 4.021728], [2.761977, -3e-06, 2.010864], [2.3e-05, 2.761997, 2.010864], [2.762023, 3e-06, 6.032592], [-2.3e-05, 2.762003, 6.032592]]}}], "superlattice": {"thicknesses_A": {"Ca₀.₅Pb₀.₅Hf₀.₂₅Ti₀.₇₅O₃": 21.7, "KTaO₃": 26.1}, "atoms_held": [1, 3, 6, 8, 11, 14, 17, 20, 23, 26, 29, 31, 34, 36, 39, 42, 45, 48, 51, 53, 56, 59, 63, 66, 70, 73, 76, 79, 82, 85, 89, 92, 95, 98, 102, 105, 108, 111, 115, 118], "structure_before_relaxing_A": {"symbols": ["O", "O", "O", "O", "O", "O", "O", "O", "O", "O", "O", "O", "O", "O", "O", "O", "O", "O", "O", "O", "O", "O", "O", "O", "O", "O", "O", "O", "O", "O", "O", "O", "O", "Hf", "Hf", "Hf", "Ti", "Ti", "Ti", "Ti", "Ti", "Ti", "Ti", "Ti", "Ca", "Ca", "Ca", "Pb", "Pb", "Pb", "Ca", "Ca", "Pb", "Pb", "Pb", "O", "O", "O", "O", "O", "O", "O", "O", "O", "O", "O", "O", "O", "O", "O", "O", "O", "O", "O", "O", "O", "O", "O", "O", "O", "O", "O", "O", "O", "O", "O", "O", "O", "O", "O", "O", "O", "O", "O", "Ta", "Ta", "Ta", "Ta", "Ta", "Ta", "Ta", "Ta", "Ta", "Ta", "Ta", "Ta", "Ta", "K", "K", "K", "K", "K", "K", "K", "K", "K", "K", "K", "K", "K"], "cell": [[5.524, 0.0, 0.0], [0.0, 5.524, 0.0], [0.032967, -0.050418, 47.834236]], "positions": [[1.227296, 1.604175, 47.661981], [1.206317, 1.63626, 7.71611], [1.218305, 1.617926, 15.604475], [3.837258, 1.125473, 8.199306], [3.849246, 1.107139, 16.087671], [1.731697, 4.329775, 47.523295], [1.710718, 4.36186, 7.577424], [1.722706, 4.343526, 15.465789], [4.341659, 3.851072, 8.060621], [4.353647, 3.832738, 15.948986], [0.376962, 5.441932, 2.03482], [0.38895, 5.423598, 9.923185], [0.400938, 5.405264, 17.81155], [2.495234, 2.932133, 1.989435], [2.507222, 2.913799, 9.8778], [2.51921, 2.895465, 17.766165], [1.312845, 1.446691, 4.113856], [1.324833, 1.428357, 12.002221], [1.336821, 1.410023, 19.890586], [4.005655, 1.232104, 3.653905], [4.017643, 1.21377, 11.54227], [4.029631, 1.195436, 19.430635], [1.530332, 4.273562, 4.23446], [1.54232, 4.255228, 12.122825], [1.554308, 4.236894, 20.01119], [4.223142, 4.058975, 3.774509], [4.23513, 4.040641, 11.662874], [4.247118, 4.022307, 19.551239], [5.159026, 0.063734, 5.853545], [5.171014, 0.0454, 13.74191], [3.040754, 2.573534, 5.898931], [3.052742, 2.5552, 13.787296], [3.06473, 2.536866, 21.675661], [0.0, -0.0, -0.0], [0.011988, 5.505666, 7.888365], [0.023976, 5.487332, 15.77673], [2.773988, 2.743666, 7.888365], [2.785976, 2.725332, 15.77673], [0.005994, 5.514833, 3.944183], [0.017982, 5.496499, 11.832548], [0.02997, 5.478165, 19.720913], [2.767994, 2.752833, 3.944183], [2.779982, 2.734499, 11.832548], [2.79197, 2.716165, 19.720913], [2.763408, 5.372456, 2.054957], [2.775396, 5.354122, 9.943322], [2.787384, 5.335788, 17.831687], [5.498882, 2.693826, 2.020188], [5.51087, 2.675492, 9.908553], [5.522858, 2.657158, 17.796918], [2.772579, 0.133211, 5.833409], [2.784567, 0.114877, 13.721774], [0.037106, 2.81184, 5.868177], [0.049094, 2.793506, 13.756542], [0.061082, 2.775172, 21.644907], [1.411799, 1.332744, 23.702973], [1.411799, 1.332744, 31.746429], [1.411799, 1.332744, 39.789885], [4.173799, 1.32842, 23.704764], [4.173799, 1.32842, 31.74822], [4.173799, 1.32842, 39.791676], [4.140832, 1.378838, 0.000896], [1.416135, 4.094744, 23.702973], [1.416135, 4.094744, 31.746429], [1.416135, 4.094744, 39.789885], [4.178135, 4.090419, 23.704764], [4.178135, 4.090419, 31.74822], [4.178135, 4.090419, 39.791676], [4.145168, 4.140838, 0.000896], [0.033797, 5.473768, 25.714732], [0.033797, 5.473768, 33.758188], [0.033797, 5.473768, 41.801644], [2.794137, 2.711767, 25.714732], [2.794137, 2.711767, 33.758188], [2.794137, 2.711767, 41.801644], [1.411799, 1.332744, 27.726492], [1.411799, 1.332744, 35.769948], [1.411799, 1.332744, 43.813404], [4.173799, 1.32842, 27.7247], [4.173799, 1.32842, 35.768156], [4.173799, 1.32842, 43.811612], [1.416135, 4.094744, 27.726492], [1.416135, 4.094744, 35.769948], [1.416135, 4.094744, 43.813404], [4.178135, 4.090419, 27.7247], [4.178135, 4.090419, 35.768156], [4.178135, 4.090419, 43.811612], [0.032137, 5.473396, 21.693004], [0.032137, 5.473396, 29.73646], [0.032137, 5.473396, 37.779916], [0.032137, 5.473396, 45.823372], [2.795797, 2.711395, 29.73646], [2.795797, 2.711396, 37.779916], [2.795797, 2.711395, 45.823372], [0.032967, 5.473582, 23.703868], [0.032967, 5.473582, 31.747324], [0.032967, 5.473582, 39.79078], [2.794967, 2.711581, 23.703868], [2.794967, 2.711582, 31.747324], [2.794967, 2.711582, 39.79078], [2.762, 2.762, -0.0], [0.032967, 5.473582, 27.725596], [0.032967, 5.473582, 35.769052], [0.032967, 5.473582, 43.812508], [2.794967, 2.711582, 27.725596], [2.794967, 2.711581, 35.769052], [2.794967, 2.711582, 43.812508], [2.794944, 5.473578, 25.714732], [2.794944, 5.473578, 33.758188], [2.794944, 5.473578, 41.801644], [0.03299, 2.711578, 25.714732], [0.03299, 2.711578, 33.758188], [0.03299, 2.711578, 41.801644], [2.79499, 5.473584, 21.693004], [2.79499, 5.473584, 29.73646], [2.79499, 5.473584, 37.779916], [2.79499, 5.473584, 45.823372], [0.032944, 2.711584, 29.73646], [0.032944, 2.711584, 37.779916], [0.032944, 2.711584, 45.823372]]}, "structure_after_relaxing_A": {"symbols": ["O", "O", "O", "O", "O", "O", "O", "O", "O", "O", "O", "O", "O", "O", "O", "O", "O", "O", "O", "O", "O", "O", "O", "O", "O", "O", "O", "O", "O", "O", "O", "O", "O", "Hf", "Hf", "Hf", "Ti", "Ti", "Ti", "Ti", "Ti", "Ti", "Ti", "Ti", "Ca", "Ca", "Ca", "Pb", "Pb", "Pb", "Ca", "Ca", "Pb", "Pb", "Pb", "O", "O", "O", "O", "O", "O", "O", "O", "O", "O", "O", "O", "O", "O", "O", "O", "O", "O", "O", "O", "O", "O", "O", "O", "O", "O", "O", "O", "O", "O", "O", "O", "O", "O", "O", "O", "O", "O", "O", "Ta", "Ta", "Ta", "Ta", "Ta", "Ta", "Ta", "Ta", "Ta", "Ta", "Ta", "Ta", "Ta", "K", "K", "K", "K", "K", "K", "K", "K", "K", "K", "K", "K", "K"], "cell": [[5.524, 0.0, 0.0], [0.0, 5.524, 0.0], [0.032967, -0.050418, 47.834236]], "positions": [[1.163572, 1.638009, 47.811693], [1.206317, 1.63626, 7.71611], [1.199599, 1.630363, 15.61103], [3.837258, 1.125473, 8.199306], [3.821003, 1.088883, 16.066823], [1.726159, 4.344072, 47.842556], [1.710718, 4.36186, 7.577424], [1.719467, 4.346707, 15.484187], [4.341659, 3.851072, 8.060621], [4.353108, 3.822533, 15.912981], [0.291494, 5.524702, 2.067002], [0.38895, 5.423598, 9.923185], [0.338635, 5.468587, 17.806367], [2.54245, 2.902974, 2.033021], [2.507222, 2.913799, 9.8778], [2.561005, 2.88634, 17.755926], [1.279086, 1.497697, 4.121233], [1.324833, 1.428357, 12.002221], [1.319705, 1.433545, 19.786579], [3.96315, 1.254898, 3.702132], [4.017643, 1.21377, 11.54227], [4.070096, 1.296445, 19.512567], [1.509058, 4.321152, 4.225034], [1.54232, 4.255228, 12.122825], [1.402542, 4.137556, 19.847097], [4.188291, 4.097785, 3.841116], [4.23513, 4.040641, 11.662874], [4.167468, 4.105214, 19.605238], [5.162135, 0.125833, 5.871012], [5.171014, 0.0454, 13.74191], [3.022413, 2.577188, 5.92399], [3.052742, 2.5552, 13.787296], [2.835583, 2.689552, 21.730481], [0.003815, -0.012399, -0.020424], [0.011988, 5.505666, 7.888365], [0.019443, 5.480827, 15.773124], [2.773988, 2.743666, 7.888365], [2.806365, 2.717446, 15.745385], [0.024154, 5.44653, 3.96347], [0.017982, 5.496499, 11.832548], [0.063265, 5.375383, 19.737242], [2.797466, 2.683351, 3.974094], [2.779982, 2.734499, 11.832548], [2.809699, 2.645016, 19.659277], [2.731888, 5.341798, 2.108173], [2.775396, 5.354122, 9.943322], [2.780884, 5.318646, 17.842791], [5.533783, 2.641104, 2.074376], [5.51087, 2.675492, 9.908553], [5.575908, 2.612529, 17.79724], [2.794733, 0.095588, 5.847613], [2.784567, 0.114877, 13.721774], [0.043454, 2.763059, 5.888562], [0.049094, 2.793506, 13.756542], [0.124429, 2.618809, 21.541923], [1.382064, 1.368657, 23.70389], [1.411799, 1.332744, 31.746429], [1.416408, 1.333724, 39.778205], [4.163481, 1.328872, 23.774341], [4.173799, 1.32842, 31.74822], [4.17544, 1.332994, 39.78683], [3.831228, 1.144142, 0.322791], [1.415199, 4.107122, 23.677685], [1.416135, 4.094744, 31.746429], [1.417156, 4.092811, 39.775515], [4.176433, 4.100495, 23.737883], [4.178135, 4.090419, 31.74822], [4.176265, 4.091973, 39.783883], [4.345482, 3.873121, 0.141168], [0.053749, 5.471986, 25.729737], [0.033797, 5.473768, 33.758188], [0.047853, 5.471424, 41.773974], [2.775677, 2.728179, 25.73266], [2.794137, 2.711767, 33.758188], [2.784742, 2.718392, 41.787741], [1.414523, 1.333007, 27.742288], [1.411799, 1.332744, 35.769948], [1.430404, 1.329722, 43.794501], [4.176608, 1.333635, 27.72708], [4.173799, 1.32842, 35.768156], [4.187818, 1.34807, 43.753636], [1.413345, 4.09754, 27.748798], [1.416135, 4.094744, 35.769948], [1.415541, 4.087291, 43.812317], [4.177936, 4.096717, 27.734038], [4.178135, 4.090419, 35.768156], [4.168534, 4.103255, 43.767297], [-0.034498, 5.567765, 21.732423], [0.029066, 5.477653, 29.744512], [0.032137, 5.473396, 37.779916], [-0.017579, 5.492071, 45.752983], [2.798813, 2.712603, 29.745454], [2.795797, 2.711396, 37.779916], [2.859235, 2.683132, 45.827445], [0.037809, 5.463985, 23.730161], [0.032967, 5.473582, 31.747324], [0.035065, 5.474954, 39.786836], [2.817544, 2.704758, 23.696211], [2.794967, 2.711582, 31.747324], [2.795529, 2.713495, 39.764824], [2.743078, 2.751889, -0.037219], [0.033702, 5.478068, 27.742004], [0.032967, 5.473582, 35.769052], [0.034706, 5.482119, 43.798756], [2.79346, 2.717226, 27.723991], [2.794967, 2.711581, 35.769052], [2.803237, 2.716373, 43.758672], [2.795623, 5.478239, 25.732203], [2.794944, 5.473578, 33.758188], [2.797846, 5.476987, 41.777352], [0.035389, 2.714164, 25.734723], [0.03299, 2.711578, 33.758188], [0.036291, 2.715593, 41.776523], [2.807532, 5.461373, 21.655419], [2.795183, 5.476037, 29.741833], [2.79499, 5.473584, 37.779916], [2.79751, 5.483383, 45.769001], [0.032717, 2.713841, 29.74184], [0.032944, 2.711584, 37.779916], [0.040662, 2.737696, 45.746141]]}}, "run_times": ["r²SCAN relaxation of a strained layer in the DFT code, 4 runs (20 atoms): 23 to 186 s each on 16 vCPUs (AMD EPYC, Intel Xeon).", "r²SCAN bands and permittivity of a strained layer in the DFT code, 2 runs (20 atoms): 101 to 243 s each on 16 vCPUs (Intel Xeon).", "r²SCAN, HSE06, dielectric-dependent hybrid and spin–orbit levels of a strained layer in the DFT code, 2 runs (20 atoms): 190 to 247 s each on 16 vCPUs (Intel Xeon).", "r²SCAN relaxation of the superlattice (120 atoms): 838 s on 16 vCPUs (Intel Xeon)."]}